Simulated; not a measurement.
{"material": "amorphous Ba₃₇Zr₃₂La₃₁ oxide", "nominal_atomic_percent": {"Ba": 14.95, "La": 12.53, "O": 59.6, "Zr": 12.93}, "how_its_cells_were_made": "The learned potential PET-MAD-S 1.6 cooled 6 melts of about 101 atoms (starting temperature 4400 to 4500 K) at 96 to 99 K/ps, with its pressure corrected to DFT's, to 45% of their starting temperature, and then to 300 K in a few ps. VASP, in r²SCAN+rVV10 without spin, then relaxed each glass's atoms and volume at 0 K. Springs kept the hot anions from pairing. So fast a quench leaves more disorder than a real glass has, and the composition may really crystallise or unmix.", "cell": "Number 1 of 6. One cell's values scatter about the glass's.", "atoms_in_the_cell": {"Ba": 15, "La": 12, "O": 59, "Zr": 13}, "structure": {"method": "A learned potential's quench, last relaxed in r²SCAN+rVV10 by our DFT code.", "cubic_cell_side_angstrom": 12.047, "positions_angstrom": {"Ba": [[2.1, 9.68, 6.44], [11.7, 5.45, 10.33], [5.5, 2.93, 10.08], [8.76, 1.81, 8.03], [2.17, 6.21, 7.33], [8.22, 7.07, 10.58], [9.14, 1.15, 1.9], [4.59, 2.67, 6.14], [10.93, 0.08, 11.2], [5.88, 11.5, 4.13], [2.85, 11.5, 0.59], [10.85, 7.87, 0.94], [1.29, 2.35, 9.13], [4.58, 8.5, 10.22], [9.98, 8.37, 7.77]], "La": [[5.9, 8.45, 6.44], [2.81, 5.65, 0.3], [10.59, 4.67, 2.26], [0.05, 10.54, 2.81], [1.88, 4.33, 3.7], [4.92, 2.31, 1.86], [5.48, 8.34, 1.67], [11.55, 1.92, 4.6], [0.93, 9.13, 10.37], [8.07, 7.2, 3.88], [9.19, 10.43, 4.71], [4.16, 11.7, 8.51]], "O": [[9.89, 3.52, 9.66], [6.78, 7.09, 8.22], [0.63, 8.1, 2.83], [1.8, 7.45, 5.08], [7.32, 4.68, 11.07], [7.94, 1.73, 11.24], [6.22, 12.02, 9.47], [6.7, 3.76, 7.7], [6.12, 6.32, 5.67], [5.42, 6.77, 12.03], [7.02, 1.7, 4.75], [0.79, 12.04, 5.94], [2.7, 3.22, 1.71], [11.18, 9.25, 5.01], [7.21, 9.44, 3.22], [0.45, 4.55, 7.93], [1.13, 1.22, 11.74], [11.3, 0.74, 8.8], [10.71, 2.74, 0.37], [10.88, 7.91, 10.29], [9.56, 11.3, 6.88], [3.72, 1.88, 8.5], [7.03, 11.89, 1.72], [8.17, 8.53, 5.81], [2.21, 7.15, 10.45], [2.18, 2.3, 4.89], [5.44, 3.91, 3.84], [11.83, 5.04, 4.78], [3.25, 8.79, 1.43], [6.06, 10.02, 12.02], [4.85, 4.15, 0.35], [10.52, 2.87, 6.5], [1.12, 0.43, 2.93], [0.14, 3.04, 2.67], [3.28, 6.17, 2.75], [3.89, 11.88, 5.95], [2.87, 10.55, 10.1], [9.49, 3.0, 3.55], [8.62, 11.04, 11.67], [11.65, 6.91, 6.65], [3.48, 5.04, 5.48], [1.68, 3.96, 11.13], [4.0, 0.55, 3.07], [0.61, 5.26, 1.19], [9.37, 5.68, 7.7], [0.3, 10.16, 0.32], [4.57, 8.07, 4.2], [10.23, 6.84, 3.37], [6.32, 6.23, 2.63], [7.34, 3.54, 1.87], [9.66, 5.36, 0.13], [8.08, 8.02, 0.95], [4.27, 9.2, 7.75], [5.04, 1.03, 11.95], [10.45, 0.08, 3.91], [8.23, 4.96, 5.18], [9.8, 10.13, 2.2], [2.31, 10.18, 3.94], [0.11, 9.95, 8.2]], "Zr": [[6.69, 11.99, 11.44], [11.82, 7.34, 4.65], [2.49, 0.37, 4.41], [0.94, 2.89, 0.71], [4.79, 5.84, 4.18], [6.45, 5.16, 0.77], [2.62, 8.25, 3.28], [8.05, 10.02, 1.28], [7.44, 5.46, 7.11], [7.57, 3.43, 4.01], [11.46, 11.56, 7.32], [10.96, 4.81, 6.71], [9.06, 3.49, 11.35]]}}, "density": {"method": "The volume that VASP's r²SCAN+rVV10 gave after the learned potential's quench.", "known_error": "It was 4% from the measured density (root mean square) in 45 oxide glasses and dense films.", "g_per_cm3": 5.56}, "thermal_conductivity": {"method": "Calculated by the harmonic theory of Allen and Feldman, in r²SCAN+rVV10 without spin, by our plane-wave PAW DFT code. That relaxed the cell's atoms again at its volume, to 0.003 eV/Å, and found its force constants by perturbation theory, at 500 eV and Γ. They were interpolated to 4×4×4 wavevectors, with the long-ranged forces of the Born charges. A mode's diffusivity sums its couplings to the others by the heat flux, and we gave that sum's delta function a Gaussian's standard deviation of 0.83 meV, which is four spacings of the lower half of the modes. The modes have Bose–Einstein statistics, and the structure is frozen at every temperature. Anharmonicity, the long free paths of sound waves, any electrons' heat and a film's interfaces are left out.", "known_error": "It usually reads low, and it failed its check on films. For about 55 bulk oxide glasses at room temperature, it gave a median 0.8 of the measured value, and 0.65 to 1.1 for eight in ten. About a quarter of those were measured as diffusivities, which we multiplied by our own heat capacities. For 19 oxide and nitride films the median was 0.8 too, but that range was 0.5 to 1.6, and it predicted the changes between one laboratory's films no better than assuming none. In–Zn and In–Ga–Zn oxides read 0.45 to 0.75, and no oxide of Hf or Zr could be checked. Other temperatures are nearly unchecked, and the cold values can be much lower still, as Si₃N₄'s was at 100 K.", "at_300_k_w_per_m_k": 0.616, "along_x_y_and_z_at_300_k_w_per_m_k": [0.643, 0.636, 0.568], "by_temperature_w_per_m_k": {"100 K": 0.363, "150 K": 0.469, "200 K": 0.539, "250 K": 0.585, "300 K": 0.616, "400 K": 0.652, "500 K": 0.671, "600 K": 0.682}}, "dielectric_response": {"method": "Perturbation theory in r²SCAN+rVV10 by our DFT code, on a shifted 2×2×2 mesh, with the ions' part from the harmonic modes at Γ. One soft mode can dominate that part in a cell.", "known_error": "These weren't themselves checked against measurements. In 356 oxide cells both constants were a median 2% above those of a method in VASP, whose static constant erred by about 25% against measured oxides. That one was 1.6 to 1.8 times too high for five of nine films with much La or Zr, and only 0.4 to 0.6 of the four highest measured constants, those of Nb₂O₅, SrTa₂O₆, LaLuO₃ and a bismuth borate.", "electronic_dielectric_constant": 3.95, "static_dielectric_constant": 20.1, "mean_born_charges_e": {"Ba": 2.7, "La": 4.01, "O": -2.51, "Zr": 4.59}}, "run_times": ["r²SCAN+rVV10 relaxation, perturbation theory with a field and Allen–Feldman sums in our DFT code (99 atoms): 881 s on 16 vCPUs (AMD EPYC)."]}